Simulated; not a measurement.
{"formula": "Ca2Rh4GeSb3", "space_group": "P-4m2", "property": "Bader charges", "method": {"name": "r²SCAN, with Bader's analysis of the density", "program": "our DFT code", "known_error": "In our tests on over 100 crystals, our DFT code's and VASP's mean charges of an element differed by 0.01 e in the median, and by about 0.3 e at most, in perchlorates, where our DFT code's match a calculation with all the electrons."}, "notes": ["Sites are numbered by element in the order of the structure's list, and are given only where an element's atoms differ by 0.05 e or more.", "A Bader charge is not an oxidation state: in a salt it's usually smaller, and in an alloy it also counts how the atoms share the space.", "Our own script averages the atoms' charges, and gives any maximum of the density on a bond between two like atoms of a non-metal or metalloid to those atoms.", "Electrons between the atoms, as in an electride, count as an atom's unless the density has a maximum there.", "The values leave out spin–orbit coupling."], "structure": {"cell": {"a": 4.345, "c": 10.765}, "sites": [["Ca", "2g", 0, 0.5, 0.2581], ["Rh", "1a", 0, 0, 0], ["Rh", "1b", 0.5, 0.5, 0], ["Rh", "2g", 0, 0.5, 0.624], ["Ge", "1c", 0.5, 0.5, 0.5], ["Sb", "1d", 0, 0, 0.5], ["Sb", "2g", 0, 0.5, 0.8637]], "relaxed_in": "r²SCAN", "starting_structure": "a calculated one from the Alexandria database"}, "values": {"mean_charges_e": {"Ca": 1.44, "Rh": -0.8, "Ge": 0.07, "Sb": 0.08}, "charges_of_unlike_sites_e": {"Rh1": -0.59, "Rh2": -0.59, "Rh3": -1.01, "Sb1": 0.22, "Sb2": 0.01}, "mean_basin_volumes_Å3": {"Ca": 14.1, "Rh": 21.8, "Ge": 18.1, "Sb": 23.3}}, "ground_state": {"method": "r²SCAN", "program": "our DFT code", "energy_above_hull_meV_per_atom": 57, "magnetic_order": "none"}, "run_times": {"this_property": ["Our DFT code, r²SCAN single point with Bader charges (10 atoms, 432 k-points): 38 s on 4 vCPUs (AMD EPYC)."]}}